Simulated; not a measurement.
{"formula": "Sr2MgMoO6", "space_group": "I4/m", "property": "surface energy and band edges", "of": {"face": "(1 0 0)", "termination": "O, with O at 0.39 Å beneath it as cut"}, "method": {"name": "r²SCAN on a slab, with HSE06 for the band edges that are marked so", "program": "dft", "known_error": "In our tests on ten faces, ionisation energies were on average 0.4 eV off in HSE06 and 0.8 in r²SCAN, and up to 1.1 and 1.7 too low (MgO), and seven faces' affinities 0.3 and 0.4 eV off on average, and up to 0.9 and 1.2; the surface energy is untested."}, "notes": ["The band edges are the crystal's own, and leave out the face's states in the gap.", "The cut isn't flat, but goes round some atoms.", "The cut breaks 27.1 Sr–O (2.61 to 3.00 Å) and 9.0 Mg–O (2.06 Å) bonds per nm², for the two new faces together.", "The slab is bare and stoichiometric. A learned potential (PET-OMat) chose its cut and starting positions, from which r²SCAN relaxed it, with its middle held. A reconstruction may have been missed.", "The remaining notes are on the crystal's structure and ground state.", "A measured crystal that otherwise matches it is reported with a distortion to a lower symmetry, which the calculated one lacks.", "The gap in r²SCAN is typically 20 to 30% too narrow, by our tests."], "caution": "Some of these results are doubtful; see the notes after them.", "structure": {"cell": {"a": 5.559, "c": 7.959}, "sites": [["Sr", "4d", 0, 0.5, 0.25], ["Mg", "2a", 0, 0, 0], ["Mo", "2b", 0, 0, 0.5], ["O", "4e", 0, 0, 0.259], ["O", "8h", 0.2239, 0.2945, 0]], "relaxed_in": "r²SCAN", "starting_structure": "a measured one from the Crystallography Open Database", "slab": {"atoms": 60, "thickness_A": 16.7, "surface_cell": {"a": 5.56, "b": 7.96, "gamma": 90.0}}}, "values": {"surface_energy_J_per_m2": 1.19, "ionisation_energy_eV": 6.43, "electron_affinity_eV": 3.87, "ionisation_energy_hse06_eV": 7.15, "electron_affinity_hse06_eV": 3.6, "gap_at_face_eV": 2.02, "filled_surface_states_above_valence_top_eV": 0.54, "tensile_surface_stress_averaged_over_directions_N_per_m": 0.4, "outer_atoms_move_out_from_slab_middle_A": {"O": -0.17}}, "ground_state": {"method": "r²SCAN", "program": "dft", "energy_above_hull_meV_per_atom": 0, "magnetic_order": "none"}, "notes_on_the_results": {"notes": ["The surface stress isn't converged with thickness: a thinner slab gives -0.1 N/m.", "The remaining notes are on the crystal's structure and ground state.", "The crystal's relaxation began in space group P-1 with 10 atoms in the primitive cell, and ended within 0.03 Å of the higher symmetry of space group I4/m."]}, "run_times": {"this_property": ["The learned potential PET-OMat, first guess at the structure, which DFT may not use (10 atoms): 9 s on 4 vCPUs (AMD EPYC).", "The learned potential PET-OMat, screening and relaxations of candidate slabs, 3 runs (at most 128 atoms): from 1.9 min (1 face) to 8.7 min (12 faces) on 16 vCPUs (AMD EPYC), summing to 13 min.", "r²SCAN relaxation in a fixed cell, 6 runs (cell with vacuum): from 42 s (30 atoms, 9 k-points, 6 steps) to 7.1 min (100 atoms, 6 k-points, 10 steps) on 16 vCPUs (AMD EPYC), summing to 19 min.", "r²SCAN single point, 10 runs: from 9 s (20 atoms, 72 k-points) to 3.1 min (100 atoms, 12 k-points, cell with vacuum) on 16 vCPUs, summing to 8.0 min.", "r²SCAN single point, 3 runs: from 12 s (10 atoms, 108 k-points) to 49 s (30 atoms, 9 k-points, cell with vacuum) on 4 vCPUs (AMD EPYC), summing to 77 s.", "r²SCAN single point with band energies, 3 runs (cell with vacuum): from 78 s (60 atoms, 12 k-points, bands at 29 k-points) to 4.6 min (50 atoms, 16 k-points, bands at 38 k-points) on 16 vCPUs (AMD EPYC), summing to 8.9 min.", "r²SCAN single point with band energies, 2 runs (10 atoms, bands at 1 k-point): 12 s (60 k-points) and 13 s (4×4×4 k-mesh) on 4 vCPUs (AMD EPYC).", "HSE06 single point with band energies (10 atoms, 4×4×4 k-mesh, bands at 1 k-point): 25 s on 16 vCPUs (AMD EPYC).", "HSE06 single point, 3 runs (cell with vacuum): from 6.2 min (30 atoms, 9 k-points) to 40 min (60 atoms, 6 k-points) on 16 vCPUs, summing to 56 min.", "Together these used 28 vCPU-hours.", "These runs were for 3 cuts of its faces together."]}}